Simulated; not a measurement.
{"formula": "Mg6PdO8", "space_group": "Fm-3m", "property": "electronic permittivity and Born charges", "method": {"name": "HSE06 perturbation theory, with the ions held, on the structure from r²SCAN", "program": "dft", "known_error": "In our tests of HSE06 on 19 crystals without moments, the electronic permittivity was typically 2% from the measured one, and at worst 35% too low."}, "notes": ["The indices and the reflectance, at normal incidence, hold well below the gap and above the vibrations, and the polarisability is by Clausius and Mossotti's relation.", "Tensors have x along a and y in the plane of a and b, and a Born tensor is that of the atom at its site's listed position, with a row for each direction of the field. An element's sites are numbered in the structure's order.", "The structure's stability wasn't tested in HSE06.", "The remaining notes are on the crystal's structure and ground state.", "In our tests on compounds of Rh, Ir, Pd, Pt or Au with oxygen or a halogen, the gap in r²SCAN was typically 30 to 50% narrower than HSE06's, which may itself be too wide."], "structure": {"cell": {"a": 8.429}, "sites": [["Mg", "24d", 0, 0.25, 0.25], ["Pd", "4a", 0, 0, 0], ["O", "8c", 0.25, 0.25, 0.25], ["O", "24e", 0.2377, 0, 0]], "relaxed_in": "r²SCAN", "starting_structure": "a guess, made by putting other elements into another crystal's structure, and relaxing or resizing it with learned potentials"}, "values": {"electronic_permittivity": 3.52, "refractive_index": 1.87, "principal_refractive_indices": [1.875, 1.875, 1.875], "birefringence": 0.0, "reflectance_below_the_gap": 0.093, "electronic_polarisability_Å3_per_formula_unit": 16.3, "electronic_permittivity_tensor": [[3.52, 0, 0], [0, 3.52, 0], [0, 0, 3.52]], "born_charges_e": [{"site": "Mg", "mean": 2.0, "tensor": [[2.05, 0, 0], [0, 1.97, 0.93], [0, 0.93, 1.97]]}, {"site": "Pd", "mean": 2.04}, {"site": "O1", "mean": -1.93}, {"site": "O2", "mean": -1.69, "tensor": [[-2.17, 0, 0], [0, -1.46, 0], [0, 0, -1.46]]}]}, "ground_state": {"method": "r²SCAN", "program": "dft", "energy_above_hull_meV_per_atom": 0, "magnetic_order": "none"}, "run_times": {"this_property": ["HSE06 single point (15 atoms, 3×3×3 k-mesh): 8 s on 16 vCPUs (AMD EPYC).", "HSE06 DFPT permittivity and Born charges with their ground state (15 atoms, 3×3×3 k-mesh, further k-points of its own for the field's response): 31 s on 16 vCPUs (AMD EPYC).", "Together these used 10 vCPU-minutes."]}}